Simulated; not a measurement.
{"formula": "Ba2PdPtO6", "space_group": "P-3m1", "property": "band gap", "method": {"name": "HSE06, without phonons or spin–orbit coupling, but for the values that name the coupling", "program": "dft", "known_error": "We have no test on such crystals, and in our tests on nine compounds of Pd, Pt or Ir without moments, none an oxide, fluoride or chloride, HSE06 missed the measured gap by 0.3 eV on average, either way."}, "notes": ["If this gap lies between the filled and the empty d levels of Pd and Pt, excitations within that shell can absorb light far below it.", "HSE06's band edges were sought on its k-mesh, at points where the ground state's bands lie at or near their edges, and where its own levels pointed to a narrower gap. So a place that symmetry doesn't fix is usually taken from those bands, and is only rough.", "The change that spin–orbit coupling makes to the gap is from HSE06 made self-consistent with it.", "Coordinates of k are in the reciprocal axes of the conventional cell."], "structure": {"cell": {"a": 5.691, "c": 5.366}, "sites": [["Ba", "2d", "1/3", "2/3", 0.2423], ["Pd", "1a", 0, 0, 0], ["Pt", "1b", 0, 0, 0.5], ["O", "6i", 0.1537, 0.8463, 0.7517]], "relaxed_in": "r²SCAN", "starting_structure": "a calculated one from the Alexandria database"}, "values": {"band_gap_eV": 2.86, "gap_type": "indirect", "valence_top_at": "near k = (0.28, 0, 0.01)", "conduction_bottom_at": "L", "least_direct_gap_eV": 3.07, "least_direct_gap_at": "L", "band_gap_with_spin_orbit_eV": 2.76, "least_direct_gap_with_spin_orbit_eV": 3.0}, "ground_state": {"method": "r²SCAN", "program": "dft", "energy_above_hull_meV_per_atom": 32, "band_gap_eV": 1.55, "band_gap_with_spin_orbit_eV": 1.45, "magnetic_order": "none"}, "run_times": {"this_property": ["HSE06 single point with band energies, 2 runs (10 atoms): 10 s (3×3×3 k-mesh, bands at 2 k-points) and 24 s (80 k-points, bands at 7 k-points) on 16 vCPUs (AMD EPYC).", "HSE06+SOC single point with band energies (10 atoms, 3×3×3 k-mesh, bands at 2 k-points): 59 s on 16 vCPUs (AMD EPYC).", "Together these used 25 vCPU-minutes."]}}